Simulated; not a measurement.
{"formula": "SrMnCuGe2", "space_group": "I-4m2", "property": "surface energy and work function", "of": {"face": "(1 0 1)", "terminations": ["half a plane of Sr, with Mn at 0.99 Å beneath it as cut", "half a plane of Sr, with Cu at 0.99 Å beneath it as cut"]}, "method": {"name": "r²SCAN on a slab", "program": "dft", "known_error": "In our r²SCAN tests on four faces of Fe and Ni, work functions were 0.25 to 1.0 eV too low, and Fe's mean surface energy matched measurement; other magnets' are untested."}, "notes": ["The slab was started in the crystal's magnetic order, and no other was tried at the face.", "The surface stress is rough: in our test on one face of a metal, it went from 0.8 to 1.9 N/m with the mesh and the thickness.", "The moments are sizes, for each element's outermost atoms, however deep those lie. Each is within a sphere whose radius is about 0.4 of its atom's shortest bond, so a change in that bond at the face changes the value by that alone.", "The cut leaves half of one plane on each side, and a face that ends in a whole plane can have very different values.", "The cut breaks 16.3 Sr–Ge (3.30 Å), 8.1 Mn–Cu (3.02 Å), 8.1 Sr–Cu (3.42 Å), 8.1 Sr–Mn (3.42 Å), 4.1 Cu–Ge (2.52 Å) and 4.1 Mn–Ge (2.52 Å) bonds per nm², for the two new faces together.", "The slab's two sides differ, so its energy and stress are their means, and any pair of numbers is in the order of the terminations.", "The slab is bare and stoichiometric. A learned potential (PET-OMat) chose its cut and starting positions, from which r²SCAN relaxed it, with its middle held. A reconstruction may have been missed, and no other thickness was tried.", "The remaining notes are on the crystal's structure and ground state.", "r²SCAN can give a metal moments that are too large, or that the real one lacks, and can choose the wrong order."], "caution": "The crystal's structure or ground state is in some doubt; see the notes after the results.", "values": {"mean_surface_energy_J_per_m2": 1.13, "work_function_eV": [2.8, 2.82], "mean_tensile_surface_stress_averaged_over_directions_N_per_m": 0.5, "outer_atoms_move_out_from_slab_middle_A": [{"Sr": -0.16}, {"Sr": -0.19}], "moment_within_spheres_of_topmost_atoms_μB": [{"Mn": 3.92}, {"Mn": 3.77}], "their_moment_within_spheres_in_the_crystal_μB": [{"Mn": 3.77}, {"Mn": 3.77}]}, "structure": {"cell": {"a": 4.269, "c": 10.676}, "sites": [["Sr", "2a", 0, 0, 0], ["Mn", "2c", 0, 0.5, 0.25], ["Cu", "2d", 0, 0.5, 0.75], ["Ge", "4e", 0, 0, 0.376]], "relaxed_in": "r²SCAN", "starting_structure": "a calculated one from the Alexandria database", "slab": {"atoms": 30, "thickness_A": 11.9, "surface_cell": {"a": 4.27, "b": 11.5, "gamma": 90.0}}}, "ground_state": {"method": "r²SCAN", "program": "dft", "energy_above_hull_meV_per_atom": 12, "magnetic_order": "antiferromagnetic", "kind_of_order_is_decided_in_this_method": false}, "notes_on_the_results": {"notes": ["Another cut of this face gives 1.11 J/m², as the mean of its two sides.", "The remaining notes are on the crystal's structure and ground state.", "The magnetic order is undecided, since the lowest states are too close to rank with confidence."]}, "run_times": {"this_property": ["The learned potential PET-OMat, first guess at the structure, which DFT may not use (10 atoms): 13 s on 4 vCPUs (AMD EPYC).", "The learned potential PET-OMat, screening and relaxations of candidate slabs, 3 runs (at most 96 atoms): from 23 s (1 face) to 3.0 min (13 faces) on 16 vCPUs (AMD EPYC), summing to 4.7 min.", "r²SCAN relaxation in a fixed cell, 5 runs (spin-polarised, cell with vacuum): from 19 s (10 atoms, 81 k-points, 4 steps) to 2.0 min (30 atoms, 36 k-points, 5 steps) on 16 vCPUs (AMD EPYC), summing to 5.7 min.", "r²SCAN single point, 9 runs (spin-polarised): from 31 s (10 atoms, 1,183 k-points) to 2.3 min (40 atoms, 52 k-points, cell with vacuum) on 16 vCPUs, summing to 11 min.", "Together these used 5.6 vCPU-hours.", "These runs were for 5 cuts of its faces together."]}}